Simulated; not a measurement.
{"material": "amorphous SiO₂/largely crystalline HfO₂ with an oxide layer of 75% Ti and 25% Ce", "family": "dipole layers between amorphous silica and largely crystalline hafnia", "design": {"dopant": "Ti", "codopant": "Ce", "share": 25}, "added_cations_1e14_per_cm2": {"Ce": 1.81, "Ti": 5.44}, "method": "Learned potentials made this structure. NEP89 quenched the two films, and PET-MAD relaxed them, and then, with every mass set to 25 u, melted the middle of the stack at 5000 K, held it at 3200 K for 4.5 ps, cooled it to 1400 K in 9 ps and then to 100 K, and relaxed it. r²SCAN at 500 eV (PAW, Γ point, dipole correction) then relaxed it for up to 12 steps, towards 0.12 eV/Å. Atoms tagged 0 stayed where the potentials put them, and those tagged 2 moved as one body. The undoped stacks' and crystalline oxides' values were calculated beforehand in the DFT code, with the same PAW files. A threshold shift is the vacuum step of a blank, which is the same stack with a layer of HfO₂, less this stack's.", "check_against_measurements": "This method missed its check: for six elements, differences between mean shifts were 0.32 V off, where 0.25 was allowed and predicting no change gives 0.44. That supports a large change's direction, and not its size. The other quantities are unchecked. No measured shift was compared for Ce. Measured with Ti alone, in other stacks: about +0.25 V for 1 nm of its oxide (Maeng et al., Applied Physics Letters 96, 082905, 2010).", "limits": "There is no silicon channel, gate metal or fixed charge, and the layer was put at the interface by hand. The potentials have no explicit long-range electrostatics. PET-MAD's energies favour large dipoles more than r²SCAN's do, so it probably exaggerates differences between layers. The slab's free faces can set its gap. The melt's height is fixed by an assumed volume for each oxide, which the added thickness mostly repeats.", "note": "This is one small glass. Its step scatters from glass to glass by 0.6 to 1.2 V, depending on the layer, so only the mean of many is a prediction. A state's shares are as the DFT code divides it among the atoms, and another division would give other shares.", "zero_of_the_shifts": "The blank only adds HfO₂ to HfO₂, which should shift nothing, yet its vacuum step lies 0.26 ± 0.05 V from that of the stack with no layer, for an unknown cause. So the zero of these shifts is unsure by about that much, and those from the blank were mostly more negative than the measured ones.", "threshold_shift_of_all_cells_V": {"mean": -0.278, "standard_error": 0.061, "cells": 122, "mean_from_the_stack_with_no_layer": -0.015}, "r2SCAN": {"vacuum_step_hafnia_less_silica_eV": -1.783, "slab_gap_eV": 1.243, "highest_filled_state_shares": {"Si": 0.0, "O": 0.95, "Hf": 0.04, "Ti": 0.01, "Ce": 0.01}, "lowest_empty_state_shares": {"Si": 0.0, "O": 0.04, "Hf": 0.0, "Ti": 0.0, "Ce": 0.96}, "threshold_shift_V": -0.239, "largest_force_left_eV_per_angstrom": 0.119, "dopants": {"Ce": {"effective_coordination_number": 4.3, "oxygen_bond_angstrom": 2.219, "share_of_its_oxygens_on_Si": 0.27, "share_of_its_oxygens_on_Hf": 0.73}, "Ti": {"effective_coordination_number": 4.86, "oxygen_bond_angstrom": 1.895, "share_of_its_oxygens_on_Si": 0.45, "share_of_its_oxygens_on_Hf": 0.62}}, "Si_O_Si_bridges": 40, "oxygens_on_one_Si": 16, "O_O_bonds": 0}, "structure_from_the_learned_potentials": {"cell_angstrom": [10.5, 10.5, 29.0], "elements": "Si O Si O Si O Si Si O O O Si O Si O O O Si O O O O Si O Si O O O O Si O O O O O O Si Si Si Si Si O O O O O Si O O O O O O O O O Si O O O Si Si O O O Si O Si O O Si Si O O Hf Hf O O Hf O Hf O O O O Hf Hf O Hf O Hf O O Hf O O O O O Hf O Hf O O O O Hf O O O O Hf O O Hf O O Hf Hf O O Hf O Hf Hf O Hf O O O Hf O O O Hf O O O O O O Hf Hf O O O O Ti Ce O O Ti O O O O O O Ti O Ti Ce O O O O Ti Ti", "tags": "010100001111110111111101100110010010111010000111100000100001010011010010121221122121122112221112211121211111221211112211122212121221221222121222111111111111111111111111", "positions_angstrom": [[3.743, 9.258, 7.261], [7.983, 1.698, 12.414], [0.996, 9.025, 6.42], [5.976, 0.021, 12.284], [5.669, 6.847, 7.427], [3.729, 0.395, 7.475], [1.188, 6.043, 6.1], [9.689, 3.949, 5.869], [0.823, 8.298, 16.723], [8.472, 1.73, 17.548], [8.641, 4.391, 12.078], [8.783, 1.242, 9.322], [4.929, 9.873, 15.02], [1.965, 5.085, 10.617], [6.398, 7.084, 8.852], [6.769, 5.59, 13.312], [3.025, 3.94, 10.14], [8.082, 5.896, 12.415], [0.488, 4.805, 9.917], [9.587, 0.045, 10.122], [8.952, 3.032, 15.051], [1.754, 5.02, 12.236], [3.985, 4.706, 6.222], [3.374, 4.854, 16.86], [7.406, 0.308, 13.018], [5.349, 4.508, 5.296], [6.988, 3.467, 7.13], [8.894, 2.582, 10.212], [3.324, 0.528, 13.246], [10.188, 5.199, 8.535], [9.614, 4.097, 7.496], [0.947, 8.633, 10.387], [8.946, 6.193, 8.819], [3.477, 3.138, 6.46], [5.442, 3.431, 11.17], [4.702, 2.614, 8.542], [8.958, 8.451, 13.88], [10.261, 9.195, 9.41], [4.301, 2.9, 10.125], [4.295, 1.884, 7.157], [9.014, 2.816, 11.818], [2.595, 9.152, 6.112], [4.532, 5.652, 7.472], [8.241, 4.316, 5.164], [0.747, 9.041, 8.03], [10.437, 2.502, 12.513], [2.57, 5.01, 13.649], [8.768, 8.504, 9.279], [9.027, 6.898, 13.311], [8.18, 1.117, 6.125], [0.695, 7.567, 5.753], [9.844, 1.242, 8.135], [0.072, 10.287, 5.932], [0.232, 5.026, 5.283], [2.544, 6.572, 10.254], [2.716, 5.594, 5.697], [6.854, 4.629, 5.978], [5.634, 1.477, 6.345], [7.288, 1.22, 8.536], [10.452, 8.949, 14.276], [9.772, 1.103, 6.483], [0.798, 9.449, 15.569], [5.046, 8.304, 6.925], [3.22, 8.6, 8.654], [7.728, 6.719, 11.064], [7.897, 7.153, 9.521], [6.85, 6.189, 6.488], [2.53, 8.194, 10.09], [0.929, 5.877, 7.711], [10.278, 2.436, 5.685], [3.525, 0.145, 14.812], [7.044, 1.832, 7.04], [1.621, 1.123, 19.306], [2.986, 3.016, 21.824], [7.229, 2.816, 16.163], [1.737, 6.508, 23.41], [5.84, 4.763, 23.834], [6.351, 2.878, 18.22], [2.892, 10.058, 19.766], [0.59, 4.759, 23.836], [1.737, 3.01, 23.41], [4.112, 1.281, 20.212], [8.235, 3.01, 21.824], [9.374, 8.209, 20.213], [6.21, 2.966, 14.274], [9.649, 8.258, 22.306], [6.987, 3.011, 23.411], [4.065, 8.237, 20.213], [2.634, 2.876, 19.732], [0.593, 8.259, 23.83], [4.399, 8.262, 22.306], [5.514, 10.012, 22.02], [4.118, 4.712, 13.33], [5.247, 4.548, 18.317], [4.081, 4.869, 20.026], [0.592, 1.261, 23.833], [8.234, 6.514, 21.824], [2.1, 3.721, 14.594], [8.981, 6.822, 18.103], [5.336, 8.266, 18.452], [3.033, 4.764, 23.782], [7.793, 6.38, 19.798], [0.263, 6.507, 22.02], [6.229, 6.37, 18.325], [1.495, 8.6, 19.665], [9.328, 5.017, 20.15], [8.07, 9.962, 19.678], [6.815, 8.261, 19.917], [0.265, 3.011, 22.02], [2.984, 10.01, 21.822], [9.322, 1.102, 20.148], [9.65, 4.759, 22.307], [10.074, 3.043, 18.927], [8.408, 4.443, 17.331], [10.352, 1.259, 18.03], [1.01, 6.574, 18.487], [8.284, 1.264, 23.782], [1.736, 10.009, 23.407], [2.094, 6.472, 16.464], [0.555, 5.289, 16.377], [0.255, 0.414, 16.047], [9.65, 1.261, 22.306], [5.842, 1.261, 23.836], [6.986, 6.512, 23.409], [8.078, 2.904, 19.523], [3.034, 8.261, 23.781], [2.638, 6.5, 19.712], [3.034, 1.262, 23.775], [6.808, 4.574, 19.883], [8.281, 4.762, 23.779], [4.399, 4.762, 22.307], [1.643, 4.565, 19.523], [8.285, 8.261, 23.782], [8.234, 10.012, 21.825], [10.269, 4.901, 18.195], [5.513, 3.011, 22.022], [2.984, 6.511, 21.824], [5.842, 8.264, 23.833], [3.331, 1.51, 15.647], [0.261, 10.01, 22.02], [3.546, 7.103, 18.013], [4.402, 1.261, 22.304], [6.988, 10.011, 23.411], [5.513, 6.513, 22.019], [5.95, 8.036, 16.49], [6.701, 9.893, 18.002], [3.461, 8.976, 11.177], [4.219, 0.047, 11.764], [7.421, 6.344, 16.293], [2.411, 6.362, 14.513], [4.207, 10.077, 18.253], [6.498, 9.867, 15.914], [8.029, 8.403, 15.227], [6.101, 4.633, 16.339], [7.416, 0.43, 14.648], [9.631, 9.8, 18.267], [2.359, 9.575, 15.167], [3.865, 1.404, 10.648], [5.725, 4.036, 12.98], [1.194, 2.683, 16.984], [10.452, 8.168, 18.654], [0.245, 2.384, 14.613], [6.8, 1.121, 19.827], [8.342, 9.474, 12.77], [3.848, 2.758, 18.108], [5.95, 1.165, 16.584], [5.545, 1.063, 18.426], [2.828, 3.113, 16.397]]}, "structure_after_r2SCAN": {"cell_angstrom": [10.5, 10.5, 29.0], "elements": "Si O Si O Si O Si Si O O O Si O Si O O O Si O O O O Si O Si O O O O Si O O O O O O Si Si Si Si Si O O O O O Si O O O O O O O O O Si O O O Si Si O O O Si O Si O O Si Si O O Hf Hf O O Hf O Hf O O O O Hf Hf O Hf O Hf O O Hf O O O O O Hf O Hf O O O O Hf O O O O Hf O O Hf O O Hf Hf O O Hf O Hf Hf O Hf O O O Hf O O O Hf O O O O O O Hf Hf O O O O Ti Ce O O Ti O O O O O O Ti O Ti Ce O O O O Ti Ti", "tags": "010100001111110111111101100110010010111010000111100000100001010011010010121221122121122112221112211121211111221211112211122212121221221222121222111111111111111111111111", "positions_angstrom": [[3.743, 9.258, 7.261], [7.732, 1.687, 12.36], [0.996, 9.025, 6.42], [5.658, 0.127, 12.197], [5.669, 6.847, 7.427], [3.729, 0.395, 7.475], [1.188, 6.043, 6.1], [9.689, 3.949, 5.869], [0.34, 8.172, 16.519], [8.031, 1.588, 17.123], [8.358, 4.38, 12.008], [8.78, 1.222, 9.32], [4.506, 9.75, 14.728], [1.876, 5.046, 10.546], [6.398, 7.084, 8.852], [6.482, 5.534, 13.287], [2.909, 3.911, 10.037], [7.803, 5.859, 12.386], [0.407, 4.746, 9.897], [9.594, 0.032, 10.119], [8.192, 3.415, 14.835], [1.546, 4.944, 12.128], [3.985, 4.706, 6.222], [2.847, 4.709, 16.75], [7.068, 0.339, 12.958], [5.349, 4.508, 5.296], [6.988, 3.467, 7.13], [8.859, 2.542, 10.241], [2.889, 0.478, 13.067], [10.188, 5.199, 8.535], [9.614, 4.097, 7.496], [0.91, 8.572, 10.367], [8.946, 6.193, 8.819], [3.477, 3.138, 6.46], [5.238, 3.372, 11.14], [4.702, 2.614, 8.542], [8.524, 8.434, 13.808], [10.249, 9.18, 9.4], [4.139, 2.844, 10.06], [4.295, 1.884, 7.157], [8.786, 2.81, 11.83], [2.595, 9.152, 6.112], [4.532, 5.652, 7.472], [8.241, 4.316, 5.164], [0.747, 9.041, 8.03], [10.119, 2.6, 12.713], [2.269, 4.922, 13.563], [8.75, 8.502, 9.279], [8.677, 6.855, 13.35], [8.18, 1.117, 6.125], [0.695, 7.567, 5.753], [9.844, 1.242, 8.135], [0.072, 10.287, 5.932], [0.232, 5.026, 5.283], [2.488, 6.512, 10.191], [2.716, 5.594, 5.697], [6.854, 4.629, 5.978], [5.634, 1.477, 6.345], [7.288, 1.22, 8.536], [10.004, 8.952, 14.154], [9.772, 1.103, 6.483], [0.39, 9.4, 15.423], [5.046, 8.304, 6.925], [3.22, 8.6, 8.654], [7.601, 6.718, 11.041], [7.885, 7.148, 9.51], [6.85, 6.189, 6.488], [2.484, 8.134, 10.049], [0.929, 5.877, 7.711], [10.278, 2.436, 5.685], [3.081, 0.019, 14.603], [7.044, 1.832, 7.04], [1.027, 0.885, 19.092], [2.327, 2.815, 21.552], [6.644, 2.593, 15.947], [1.078, 6.307, 23.138], [5.181, 4.562, 23.562], [5.811, 2.696, 17.97], [2.285, 9.826, 19.502], [-0.068, 4.558, 23.564], [1.079, 2.809, 23.138], [3.481, 1.075, 19.948], [7.576, 2.809, 21.552], [8.742, 7.992, 19.934], [5.637, 2.74, 14.086], [8.99, 8.057, 22.034], [6.328, 2.81, 23.139], [3.456, 8.031, 19.94], [1.985, 2.668, 19.454], [-0.066, 8.058, 23.558], [3.741, 8.061, 22.034], [4.855, 9.811, 21.748], [3.832, 4.713, 13.306], [4.714, 4.375, 18.13], [3.48, 4.721, 19.764], [-0.067, 1.06, 23.561], [7.575, 6.313, 21.552], [1.737, 3.641, 14.48], [8.417, 6.656, 17.805], [4.735, 8.081, 18.178], [2.374, 4.563, 23.51], [7.201, 6.209, 19.502], [-0.396, 6.306, 21.748], [5.652, 6.201, 18.038], [0.874, 8.376, 19.408], [8.709, 4.804, 19.902], [7.439, 9.746, 19.422], [6.181, 8.054, 19.668], [-0.394, 2.81, 21.748], [2.325, 9.809, 21.55], [8.682, 0.888, 19.856], [8.991, 4.558, 22.035], [9.567, 2.811, 18.766], [7.809, 4.186, 17.41], [9.783, 1.017, 17.863], [0.424, 6.351, 18.203], [7.625, 1.063, 23.51], [1.077, 9.808, 23.135], [1.518, 6.298, 16.288], [-0.062, 5.002, 16.092], [-0.093, 0.345, 15.973], [8.991, 1.06, 22.034], [5.183, 1.06, 23.564], [6.327, 6.31, 23.137], [7.513, 2.808, 19.252], [2.375, 8.06, 23.509], [2.046, 6.316, 19.463], [2.375, 1.062, 23.503], [6.18, 4.418, 19.683], [7.622, 4.561, 23.507], [3.741, 4.561, 22.035], [1.039, 4.401, 19.365], [7.626, 8.06, 23.51], [7.575, 9.811, 21.553], [9.724, 4.66, 18.019], [4.854, 2.81, 21.75], [2.326, 6.31, 21.552], [5.184, 8.063, 23.561], [2.895, 1.338, 15.51], [-0.398, 9.809, 21.748], [2.92, 6.995, 17.74], [3.743, 1.06, 22.032], [6.329, 9.81, 23.139], [4.854, 6.312, 21.747], [5.387, 7.838, 16.196], [6.131, 9.666, 17.739], [3.397, 8.872, 11.17], [3.929, 0.04, 11.67], [6.802, 6.191, 15.961], [1.989, 6.274, 14.391], [3.62, 9.882, 18.001], [6.01, 9.728, 15.722], [7.528, 8.378, 15.107], [5.566, 4.473, 16.1], [7.025, 0.472, 14.592], [8.998, 9.588, 18.001], [1.946, 9.436, 14.996], [3.596, 1.371, 10.507], [5.399, 3.979, 12.899], [0.799, 2.611, 16.943], [9.836, 7.965, 18.358], [-0.411, 2.846, 14.806], [6.183, 0.927, 19.55], [7.912, 9.449, 12.696], [3.366, 2.563, 17.939], [5.37, 0.97, 16.396], [4.901, 0.916, 18.227], [2.419, 2.933, 16.242]]}, "run_times": ["melt and quench of 2 cells with the learned potential PET-MAD, 64 runs (168 atoms): 2,931 to 5,860 s each on 4 vCPUs (AMD EPYC).", "r²SCAN relaxation, 128 runs (168 atoms): 215 to 11,271 s each on 16 vCPUs (AMD EPYC, Intel Xeon).", "HSE06 single point, 4 runs (168 atoms): 455 to 694 s each on 16 vCPUs (AMD EPYC)."]}